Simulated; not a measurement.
{"formula": "SrUO4", "space_group": "R-3m", "property": "lattice thermal conductivity", "of": {"temperature_K": 600}, "method": {"name": "the phonons' Boltzmann equation with three-phonon, four-phonon and isotope scattering, and wave-like tunnelling between branches, on forces from r²SCAN", "program": "The DFT code, phono3py 4.13 and FourPhonon 1.3, with our own scripts for the force constants", "known_error": "In our test of r²SCAN near 300 K on 7 crystals with such strongly damped phonons, it was typically a factor of 1.4 from the measured value, and mostly too low."}, "notes": ["The crystal is taken as perfectly ordered, and any mixing of its elements on one kind of site, as in a solid solution, would usually lower the conductivity, and greatly if their masses differ widely.", "The conductivity is a mean over directions, for the perfect lattice as it is at 0 K, whether or not that survives to this temperature.", "The force constants were fitted to the forces in 124 randomly displaced supercells, with Born charges found by perturbation theory with r²SCAN.", "The strongest bonds set the cubic forces' share, which says little of a loosely held atom.", "The carriers' medians are weighted by the heat that each mode carries, and that of the free path needn't be the product of the other two. These medians follow whichever modes still carry the heat, so more scattering can raise them.", "Branches are counted from the lowest at each wavevector.", "The phonons' mesh has 2,025 wavevectors, and a listed mode's share of the heat is that of all its equivalent wavevectors together. The modes nearest Γ also stand for the longer waves that the mesh misses, so their shares, and those of the lowest frequencies, depend on the mesh.", "Tunnelling between branches is in the conductivity, and is left out of the shares of the heat and of the medians.", "Wavevectors q are in the reciprocal axes of the conventional cell.", "The vibrations are calculated without spin–orbit coupling, which can shift them with such heavy atoms.", "The remaining notes are on the crystal's structure and ground state.", "Where empty 5f levels set the gap, that in r²SCAN can be far narrower than a hybrid functional's, and we haven't tested it against measurement.", "With spin–orbit coupling a gap in r²SCAN is usually too narrow, so it needn't be nearer the real one than the gap without."], "caution": "Some of these results are doubtful; see the notes after them.", "structure": {"cell": {"a": 3.921, "c": 18.556}, "sites": [["Sr", "3a", 0, 0, 0], ["U", "3b", 0, 0, 0.5], ["O", "6c", 0, 0, 0.1402], ["O", "6c", 0, 0, 0.3938]], "relaxed_in": "r²SCAN", "starting_structure": "a calculated one from the Materials Project"}, "values": {"conductivity_W_per_m_K": 4.2, "conductivity_by_axis_W_per_m_K": {"a": 4.2, "b": 4.2, "c": 4.3}, "isotopically_pure_conductivity_W_per_m_K": 4.3, "conductivity_in_100_nm_grains_W_per_m_K": 3.5, "conductivity_by_axis_within_one_100_nm_grain_W_per_m_K": {"a": 3.6, "b": 3.6, "c": 3.4}, "frequency_below_which_heat_is_carried_in_100_nm_grains_cm-1": {"50%": 93, "90%": 448}, "percent_of_heat_by_the_lowest_three_branches_in_100_nm_grains": 65, "lattice_thermal_diffusivity_mm2_per_s": 1.5, "isochoric_heat_capacity_MJ_per_m3_K": 2.84, "heat_carriers": {"median_free_path_nm": 8.0, "median_speed_km_per_s": 2.8, "median_lifetime_ps": 3.1, "percent_of_heat_capacity_that_carries_half_the_heat": 2.6}, "frequency_below_which_heat_is_carried_cm-1": {"50%": 80, "90%": 411}, "percent_of_heat_by_frequency_cm-1": {"0 to 100": 61, "100 to 200": 18, "200 to 300": 5, "300 to 400": 6, "400 to 500": 5, "500 to 600": 2, "over 600": 4}, "percent_of_heat_by_branch": {"1": 23, "2": 27, "3": 22, "4": 3, "5": 3, "6": 2, "7 to 18": 21}, "modes_that_carry_the_most_heat": [{"branch": 2, "at": "q = (1/15, 0, 0)", "equivalent_wavevectors": 6, "frequency_cm-1": 22, "speed_km_per_s": 3.3, "lifetime_ps": 49, "percent_of_heat": 3.8}, {"branch": 3, "at": "q = (1/15, 0, 0)", "equivalent_wavevectors": 6, "frequency_cm-1": 34, "speed_km_per_s": 5.2, "lifetime_ps": 20, "percent_of_heat": 3.8}, {"branch": 1, "at": "q = (0, 1/15, 1/3)", "equivalent_wavevectors": 6, "frequency_cm-1": 25, "speed_km_per_s": 3.0, "lifetime_ps": 41, "percent_of_heat": 2.2}, {"branch": 1, "at": "q = (0, 0, 1/3)", "equivalent_wavevectors": 2, "frequency_cm-1": 20, "speed_km_per_s": 3.3, "lifetime_ps": 69, "percent_of_heat": 1.8}, {"branch": 2, "at": "q = (0, 0, 1/3)", "equivalent_wavevectors": 2, "frequency_cm-1": 20, "speed_km_per_s": 3.3, "lifetime_ps": 69, "percent_of_heat": 1.8}, {"branch": 3, "at": "q = (1/15, 0, 1/3)", "equivalent_wavevectors": 6, "frequency_cm-1": 49, "speed_km_per_s": 5.3, "lifetime_ps": 10, "percent_of_heat": 1.7}, {"branch": 3, "at": "q = (0, 0, 1/3)", "equivalent_wavevectors": 2, "frequency_cm-1": 32, "speed_km_per_s": 5.2, "lifetime_ps": 22, "percent_of_heat": 1.4}, {"branch": 3, "at": "q = (1/15, 1/15, 1/3)", "equivalent_wavevectors": 12, "frequency_cm-1": 67, "speed_km_per_s": 4.9, "lifetime_ps": 5.6, "percent_of_heat": 1.3}], "heat_capacity_weighted_anharmonic_linewidth_percent_of_frequency": 4.1, "cubic_forces_at_classical_thermal_displacements_percent_of_harmonic": 18, "four_phonon_percent_of_heat_carrying_phonons_scattering": 8, "tunnelling_percent_of_conductivity": 10}, "ground_state": {"method": "r²SCAN", "program": "dft", "energy_above_hull_meV_per_atom": 0, "magnetic_order": "none"}, "notes_on_the_results": {"notes": ["The conductivity would be 8% higher without four-phonon scattering, and unchanged in the relaxation-time approximation.", "Our own correction for the longest sound waves, which phono3py's mesh samples poorly, gives 8% of the conductivity.", "The grains' walls are taken to scatter every phonon. The conductivity in grains includes 0.44 W/(m K) of tunnelling, which was calculated again with the walls' scattering added to the modes' widths. The values by axis within one grain include tunnelling.", "Tunnelling isn't calculated again for the mean values without four-phonon scattering and with one isotope of each element, but is held at 0.44 W/(m K).", "By the fitted force constants, the lowest optical mode at Γ is 125 cm⁻¹, moving the atoms mostly perpendicular to c, with 68% of its kinetic energy on Sr and 30% on U; and the lowest mode of the waves that double the cell, at q = (0, 0, 3/2), is 69 cm⁻¹, moving the atoms mostly perpendicular to c, with 90% of its kinetic energy on U and 10% on O. A mode can be low because its atoms are heavy, so these shares needn't show which atom is held most loosely.", "At 600 K its phonons are strongly damped. Heat then also shifts their frequencies, which is left out, and can change the value by a third or more.", "A separate calculation of its harmonic spectrum, by frozen waves, found no imaginary mode at its own wavevectors."]}, "run_times": {"this_property": ["Drawing of randomly displaced supercells: 1 s on 4 vCPUs (Intel Xeon).", "r²SCAN single point, 128 runs: from 6 s (18 atoms, 2×2×2 k-mesh) to 25 s (30 atoms, 16 k-points) on 4 vCPUs (AMD EPYC), summing to 27 min.", "r²SCAN DFPT permittivity and Born charges with their ground state (6 atoms, 196 k-points, 256-point k-mesh for the field's response in a reduced basis, 576-point k-mesh for the sum of the electric susceptibility): 2.5 min on 4 vCPUs (AMD EPYC).", "phono3py and FourPhonon, phonon Boltzmann transport with three-phonon scattering and randomly sampled four-phonon processes, after a fit of force constants to given forces (6 atoms, 2,025 three-phonon q-points): 3.8 min on 16 vCPUs (AMD EPYC).", "Together these used 3.0 vCPU-hours."]}}